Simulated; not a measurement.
{"material": "amorphous W₇₀N₃₀", "nominal_atomic_percent": {"N": 30, "W": 70}, "how_its_cells_were_made": "The learned potential PET-MAD-S 1.6 cooled 6 melts of about 100 atoms (starting temperature 4200 to 4500 K) at 92 to 99 K/ps, with its pressure corrected to DFT's, to 45% of their starting temperature, and then to 300 K in a few ps. VASP, in r²SCAN at one k-point, without spin, then relaxed each glass's atoms and volume at 0 K. Springs keep nitrogen atoms from pairing while a cell is hot, so a real melt might lose that nitrogen as gas. So fast a quench leaves more disorder than a real glass has, and the composition may really crystallise or unmix.", "cell": "Number 5 of 6. One cell's values scatter about the glass's.", "atoms_in_the_cell": {"N": 30, "W": 70}, "structure": {"method": "A learned potential's quench, relaxed in r²SCAN by VASP.", "cubic_cell_side_angstrom": 11.099, "positions_angstrom": {"N": [[9.19, 6.45, 0.34], [9.93, 2.84, 8.68], [4.99, 8.92, 5.73], [6.95, 4.2, 8.95], [5.15, 1.9, 1.87], [7.99, 0.56, 6.03], [3.93, 6.25, 4.75], [8.27, 2.63, 10.96], [5.09, 0.61, 4.7], [4.63, 3.33, 10.47], [8.42, 10.42, 10.89], [0.74, 4.36, 4.08], [1.74, 0.36, 5.96], [10.8, 11.05, 10.3], [7.93, 9.24, 4.9], [7.08, 8.44, 2.26], [6.02, 1.15, 9.52], [8.69, 3.55, 6.35], [3.69, 10.34, 7.29], [10.57, 1.78, 1.14], [5.55, 3.99, 6.66], [9.58, 9.79, 2.73], [2.38, 4.48, 9.11], [2.17, 1.02, 8.76], [3.67, 9.55, 3.4], [7.21, 6.45, 4.27], [9.35, 9.48, 7.41], [6.73, 6.24, 0.33], [3.97, 2.16, 7.14], [10.59, 8.62, 0.75]], "W": [[0.62, 3.86, 8.13], [9.25, 10.59, 9.04], [10.76, 10.82, 1.34], [1.6, 5.32, 10.83], [0.14, 9.26, 3.8], [2.68, 7.69, 3.66], [1.71, 10.86, 10.35], [10.65, 6.18, 6.97], [0.03, 10.52, 6.44], [5.06, 5.22, 0.03], [1.14, 0.61, 4.02], [2.54, 9.04, 8.25], [9.3, 1.69, 6.96], [10.26, 3.08, 10.65], [5.4, 9.18, 7.88], [5.18, 9.2, 2.0], [1.52, 8.08, 10.53], [6.16, 5.84, 7.86], [6.44, 10.47, 5.49], [2.19, 9.94, 1.83], [2.1, 2.21, 6.55], [9.5, 8.44, 5.71], [5.55, 2.87, 8.44], [3.58, 7.04, 1.13], [3.98, 7.2, 6.47], [10.89, 6.36, 4.1], [9.21, 7.69, 2.13], [6.48, 0.95, 3.04], [1.63, 4.94, 2.37], [6.72, 7.8, 5.73], [10.31, 6.08, 9.78], [3.69, 0.59, 3.18], [8.09, 2.74, 4.52], [8.63, 2.27, 1.89], [4.05, 6.89, 9.33], [6.52, 10.34, 10.26], [8.42, 5.58, 5.82], [7.86, 10.25, 1.73], [6.17, 3.65, 2.61], [6.39, 7.67, 10.1], [3.02, 9.96, 5.42], [8.98, 0.09, 4.28], [4.07, 5.26, 3.07], [0.85, 7.4, 1.78], [3.63, 4.47, 7.51], [5.86, 5.15, 5.06], [2.66, 2.6, 9.94], [2.55, 2.94, 4.08], [1.77, 6.38, 8.25], [6.4, 6.53, 2.28], [10.38, 5.12, 1.39], [8.93, 8.42, 10.6], [4.12, 0.49, 0.57], [7.98, 4.65, 0.44], [8.76, 4.51, 8.28], [8.47, 5.03, 3.24], [1.32, 8.0, 5.96], [0.19, 1.26, 8.71], [10.89, 8.46, 8.4], [4.11, 0.43, 8.82], [2.08, 5.27, 5.51], [10.59, 3.91, 5.58], [4.82, 2.51, 5.26], [6.96, 0.53, 7.79], [1.57, 1.78, 1.29], [3.71, 3.21, 1.32], [8.2, 7.5, 8.04], [6.3, 2.27, 0.16], [4.07, 9.24, 10.62], [10.86, 2.72, 3.13]]}}, "density": {"method": "The volume that VASP's r²SCAN gave after the learned potential's quench.", "known_error": "Against 31 measured amorphous metals it was 3% high on average, and its root-mean-square error in a change was 9%.", "g_per_cm3": 16.1}, "resistivity": {"method": "Calculated by the Kubo–Greenwood formula, in r²SCAN without spin, by our plane-wave PAW DFT code, at 500 eV on a shifted 3×3×3 mesh. The formula's delta function is broadened to a half-width of 0.1 eV at 1/e of its height. The conductivity is averaged over the axes. The structure is VASP's relaxed one, with no thermal motion, so the temperature enters only by the Fermi function. Spin–orbit coupling, localisation beyond the cell, and a real sample's impurities, voids and surfaces are left out.", "known_error": "It narrowly missed our bar on 93 measured amorphous metals with under 40% of Mn, Fe and Co. It was about 10% low on average, and the root-mean-square error of the logarithm was 26% (32% among films), against 53% for one constant. By a split made afterwards, the 71 that are based on transition metals give 21% against 28%, with 83% of clearly different pairs in the right order, where our bar is 85%. All ten that measure over 300 µΩ cm came out at 0.4 to 0.7 of that. Only one of the 93 held nitrogen, and none was a boride or phosphide of an early transition metal.", "cautions": ["Some of these results are doubtful; see the notes after them."], "at_300_k_microohm_cm": 202.0, "at_other_broadenings_microohm_cm": {"0.05 eV": 218.0, "0.2 eV": 184.0, "0.4 eV": 176.0}, "notes_on_the_results": {"cautions": ["In this cell, the program found no broadening at which the conductivity is level at 300 K.", "The ten checked alloys that were calculated at over 200 µΩ cm came out at 0.5 to 1.4 of their measured values, and mostly too low."]}}, "density_of_states": {"method": "Our sums over the same levels, in r²SCAN without spin, by our plane-wave PAW DFT code, each broadened by exp(−x²/s²) with s = 0.15 eV, and counting both spins.", "known_error": "It wasn't checked against measurements. A measured Sommerfeld coefficient is larger than the bare one, by the electrons' coupling to vibrations and spins.", "at_the_fermi_level_per_ev_and_atom": 0.45}, "run_times": ["r²SCAN ground state and Kubo–Greenwood sums in our DFT code (100 atoms): 166 s on 16 vCPUs (AMD EPYC)."]}